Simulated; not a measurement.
{"formula": "YSI", "space_group": "Pmmn", "property": "effective masses", "method": {"name": "r²SCAN+rVV10 without spin–orbit coupling or phonons, as the bare bands' conductivity masses, averaged over each edge's carriers at 300 K", "program": "The DFT code and BoltzTraP2 26.3.1", "known_error": "In our tests against HSE06 with spin–orbit coupling, r²SCAN's mean masses were 8% off for the electrons of 12 semiconductors and 13% off for the holes of nine, which were mostly too light."}, "notes": ["The layers lie in the ab plane.", "A carrier's mass is the harmonic mean over directions.", "The distance to the next band is the least at one k-point, among the states within 0.1 eV of the edge.", "Spin–orbit coupling on its heavy atoms can change the masses markedly.", "Coordinates of k are in the reciprocal axes of the conventional cell.", "The remaining notes are on the crystal's structure and ground state.", "The gap in r²SCAN+rVV10 is typically 20 to 30% too narrow, by our tests.", "With spin–orbit coupling a gap in r²SCAN+rVV10 is usually too narrow, so it needn't be nearer the real one than the gap without."], "caution": "Some of these results are doubtful; see the notes after them.", "values": {"electron_mass_mₑ": 1.3, "electron_masses_by_direction_mₑ": {"along a": 0.99, "along b": 1.1, "along c": 2.7}, "electron_mass_within_layers_mₑ": 1.1, "electron_density_of_states_mass_mₑ": 2.5, "effective_density_of_conduction_states_at_300_K_per_cm3": 9.7e+19, "conduction_bottom_at": "Γ", "distance_to_the_next_conduction_band_eV": 0.08, "hole_mass_mₑ": 1.0, "hole_masses_by_direction_mₑ": {"along c": 0.74, "along a": 1.2, "along b": 1.3}, "hole_mass_within_layers_mₑ": 1.2, "hole_density_of_states_mass_mₑ": 1.8, "effective_density_of_valence_states_at_300_K_per_cm3": 6.1e+19, "valence_top_at": "near k = (0, 0.39, 0.5)", "distance_to_the_next_valence_band_eV": 0.0}, "structure": {"origin_choice": 2, "cell": {"a": 4.172, "b": 5.341, "c": 9.163}, "sites": [["Y", "2a", 0.25, 0.25, 0.1221], ["S", "2b", 0.25, 0.75, 0.0715], ["I", "2b", 0.25, 0.75, 0.6377]], "relaxed_in": "r²SCAN+rVV10", "starting_structure": "a calculated one, made by putting other elements into a structure from the Materials Project or the Crystallography Open Database and relaxing it with the learned potential PET-OMat"}, "ground_state": {"method": "r²SCAN+rVV10", "program": "dft", "energy_above_hull_meV_per_atom": 0, "magnetic_order": "none"}, "notes_on_the_results": {"notes": ["With spin–orbit coupling the valence top is at Γ, so the holes' masses may differ from these."]}, "run_times": {"this_property": ["r²SCAN+rVV10 single point with band energies, 2 runs (6 atoms, 48 k-points): 4 s (bands at 1 k-point) and 10 s (bands at 56 k-points) on 4 vCPUs (AMD EPYC).", "r²SCAN+rVV10 single point with band energies, 5 runs (6 atoms, 48 k-points): from 7 s (bands at 230 k-points) to 8 s (bands at 256 k-points) on 16 vCPUs (AMD EPYC), summing to 37 s.", "BoltzTraP2, band interpolation and Boltzmann transport (6 atoms, 6 bands, 784 irreducible k-points): 23 s on 4 vCPUs (Intel Xeon).", "Together these used 12 vCPU-minutes."]}}